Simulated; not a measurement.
{"material": "amorphous SiO₂/largely crystalline HfO₂ with an oxide layer of 75% Li and 25% Ba", "family": "dipole layers between amorphous silica and largely crystalline hafnia", "design": {"dopant": "Li", "codopant": "Ba", "share": 25}, "added_cations_1e14_per_cm2": {"Ba": 1.81, "Li": 5.44}, "method": "Learned potentials made this structure. NEP89 quenched the two films, and PET-MAD relaxed them, and then, with every mass set to 25 u, melted the middle of the stack at 5000 K, held it at 3200 K for 4.5 ps, cooled it to 1400 K in 9 ps and then to 100 K, and relaxed it. r²SCAN at 500 eV (PAW, Γ point, dipole correction) then relaxed it for up to 12 steps, towards 0.12 eV/Å. Atoms tagged 0 stayed where the potentials put them, and those tagged 2 moved as one body. The undoped stacks' and crystalline oxides' values were calculated beforehand in the DFT code, with the same PAW files. A threshold shift is the vacuum step of a blank, which is the same stack with a layer of HfO₂, less this stack's.", "check_against_measurements": "This method missed its check: for six elements, differences between mean shifts were 0.32 V off, where 0.25 was allowed and predicting no change gives 0.44. That supports a large change's direction, and not its size. The other quantities are unchecked. No measured shift was compared for Ba. No measured shift was compared for Li.", "limits": "There is no silicon channel, gate metal or fixed charge, and the layer was put at the interface by hand. The potentials have no explicit long-range electrostatics. PET-MAD's energies favour large dipoles more than r²SCAN's do, so it probably exaggerates differences between layers. The slab's free faces can set its gap. The melt's height is fixed by an assumed volume for each oxide, which the added thickness mostly repeats.", "note": "This is one small glass. Its step scatters from glass to glass by 0.6 to 1.2 V, depending on the layer, so only the mean of many is a prediction. A state's shares are as the DFT code divides it among the atoms, and another division would give other shares.", "zero_of_the_shifts": "The blank only adds HfO₂ to HfO₂, which should shift nothing, yet its vacuum step lies 0.26 ± 0.05 V from that of the stack with no layer, for an unknown cause. So the zero of these shifts is unsure by about that much, and those from the blank were mostly more negative than the measured ones.", "threshold_shift_of_all_cells_V": {"mean": -1.077, "standard_error": 0.077, "cells": 126, "mean_from_the_stack_with_no_layer": -0.805}, "r2SCAN": {"vacuum_step_hafnia_less_silica_eV": -0.311, "slab_gap_eV": 4.377, "highest_filled_state_shares": {"O": 0.89, "Si": 0.0, "Hf": 0.05, "Li": 0.02, "Ba": 0.03}, "lowest_empty_state_shares": {"O": 0.65, "Si": 0.31, "Hf": 0.01, "Li": 0.02, "Ba": 0.01}, "threshold_shift_V": -1.209, "largest_force_left_eV_per_angstrom": 0.112, "dopants": {"Ba": {"effective_coordination_number": 5.99, "oxygen_bond_angstrom": 2.737, "share_of_its_oxygens_on_Si": 0.54, "share_of_its_oxygens_on_Hf": 0.54}, "Li": {"effective_coordination_number": 2.66, "oxygen_bond_angstrom": 1.928, "share_of_its_oxygens_on_Si": 0.25, "share_of_its_oxygens_on_Hf": 0.75}}, "Si_O_Si_bridges": 45, "oxygens_on_one_Si": 6, "O_O_bonds": 0}, "structure_from_the_learned_potentials": {"cell_angstrom": [10.5, 10.5, 28.0], "elements": "O Si O Si O O O Si O O Si Si O O Si Si O Si O Si O O O O O O Si O O Si Si O Si O O O O O O O O O Si O Si Si Si Si O O O O O O O O Si Si O O O O Si Si O O Si O O O O Si O O Hf O Hf O O O O O O O Hf Hf O Hf O O O O O O O O O O O Hf O Hf O O O Hf Hf O Hf O Hf O O O O Hf O O O O O Hf Hf Hf O Hf O Hf O O O O O Hf Hf O Hf Hf Hf O Hf O Hf O O Li Li Ba O O O Li O Li Li Ba Li", "tags": "1001101011100111000101100011100111001000000110010111100010001011001111101211211111111112221221112222222121112221222121212221111122212112222111221111111111111", "positions_angstrom": [[5.74, 9.4, 13.006], [8.084, 5.656, 6.526], [2.458, 1.23, 7.722], [1.639, 1.167, 13.571], [2.289, 3.052, 9.82], [4.621, 7.228, 5.431], [1.344, 0.788, 10.171], [8.967, 0.831, 7.11], [3.718, 7.947, 11.968], [4.028, 6.245, 9.892], [2.43, 1.785, 10.853], [7.81, 8.662, 6.727], [7.625, 8.585, 8.36], [8.825, 6.927, 10.659], [4.743, 7.074, 11.123], [6.536, 9.109, 9.47], [8.011, 5.58, 8.154], [2.859, 3.557, 5.693], [8.404, 7.239, 6.199], [10.148, 6.981, 11.676], [5.014, 1.647, 7.168], [9.977, 8.181, 12.759], [0.325, 0.203, 13.217], [6.356, 9.006, 6.095], [0.539, 3.223, 7.89], [4.599, 8.04, 7.894], [5.373, 2.089, 11.091], [7.552, 4.466, 12.307], [10.018, 5.526, 12.443], [5.016, 5.669, 5.845], [3.93, 6.607, 8.32], [5.837, 7.914, 10.256], [1.207, 7.376, 9.206], [1.925, 2.19, 12.306], [9.648, 1.973, 6.161], [4.716, 5.544, 7.423], [9.663, 2.844, 12.116], [10.43, 6.488, 8.878], [6.643, 5.344, 5.761], [5.637, 10.237, 8.684], [2.336, 6.854, 8.078], [2.965, 3.714, 7.304], [6.07, 1.26, 8.315], [5.108, 3.545, 11.695], [5.957, 4.595, 12.635], [10.417, 3.417, 6.372], [4.815, 8.59, 6.365], [9.764, 9.77, 12.433], [9.85, 0.458, 8.404], [7.196, 9.964, 10.67], [6.278, 1.323, 12.213], [1.38, 2.071, 14.858], [1.075, 7.182, 10.866], [3.967, 4.629, 5.098], [7.546, 1.38, 7.668], [0.984, 8.976, 8.97], [6.805, 10.25, 12.221], [3.644, 0.997, 6.58], [3.87, 9.921, 6.15], [9.304, 4.615, 6.141], [3.962, 1.293, 10.868], [1.226, 3.705, 5.389], [9.029, 5.889, 9.388], [9.064, 4.263, 11.828], [8.76, 9.914, 6.322], [3.258, 1.998, 5.333], [0.256, 10.264, 9.556], [8.293, 10.251, 12.928], [6.066, 2.197, 9.631], [9.192, 4.446, 10.161], [9.853, 9.894, 10.829], [2.073, 2.758, 8.256], [1.984, 8.169, 14.683], [3.267, 9.113, 21.08], [8.869, 3.753, 17.38], [8.49, 7.792, 19.247], [1.514, 7.999, 21.366], [4.4, 7.045, 14.765], [1.55, 0.077, 18.427], [4.421, 10.444, 18.432], [8.772, 0.059, 18.691], [0.225, 4.783, 17.918], [5.07, 2.417, 19.179], [3.108, 2.586, 17.073], [3.147, 1.388, 18.738], [3.415, 6.53, 18.769], [3.293, 7.86, 17.248], [10.265, 0.086, 22.469], [8.514, 4.183, 22.895], [5.012, 4.183, 22.902], [4.571, 9.797, 15.487], [8.516, 1.377, 22.844], [1.517, 9.437, 22.893], [5.031, 7.859, 19.231], [8.266, 5.44, 18.269], [2.941, 0.219, 13.582], [10.264, 9.113, 21.079], [8.513, 9.435, 22.895], [5.014, 6.626, 22.845], [3.266, 5.333, 22.471], [10.262, 1.336, 20.884], [3.267, 0.082, 22.471], [1.512, 6.627, 22.838], [1.743, 4.951, 15.006], [1.51, 1.379, 22.841], [10.449, 1.175, 18.816], [10.168, 6.553, 18.698], [10.345, 2.259, 17.164], [6.765, 0.084, 22.471], [3.267, 3.863, 21.08], [8.513, 2.748, 21.369], [6.726, 10.364, 17.291], [6.761, 3.864, 21.081], [3.266, 1.336, 20.889], [5.015, 9.434, 22.898], [1.394, 3.691, 16.536], [6.759, 6.587, 20.889], [6.754, 7.752, 17.103], [6.762, 9.115, 21.079], [2.728, 5.282, 17.341], [10.264, 6.585, 20.884], [8.513, 7.999, 21.369], [6.763, 5.332, 22.473], [3.842, 8.86, 13.797], [5.138, 5.39, 18.52], [8.456, 9.107, 17.328], [7.173, 2.627, 17.015], [5.074, 9.082, 17.218], [1.517, 4.185, 22.895], [3.266, 6.586, 20.887], [5.018, 1.377, 22.847], [8.553, 2.59, 19.231], [8.516, 6.624, 22.839], [2.721, 6.616, 15.618], [6.7, 6.577, 18.779], [10.266, 3.861, 21.08], [5.014, 7.996, 21.37], [1.516, 2.747, 21.367], [10.266, 5.333, 22.468], [1.514, 7.39, 19.248], [6.877, 1.422, 18.608], [9.234, 9.836, 15.753], [5.014, 2.746, 21.371], [6.763, 1.338, 20.887], [1.489, 2.543, 19.332], [1.562, 8.786, 17.903], [10.177, 2.748, 10.21], [9.022, 1.684, 14.721], [5.537, 6.066, 12.107], [10.231, 7.85, 17.215], [9.598, 4.091, 15.577], [4.478, 3.806, 17.941], [5.695, 4.313, 14.175], [0.17, 8.675, 15.338], [5.846, 5.977, 14.969], [4.613, 1.9, 14.992], [0.102, 4.81, 14.17]]}, "structure_after_r2SCAN": {"cell_angstrom": [10.5, 10.5, 28.0], "elements": "O Si O Si O O O Si O O Si Si O O Si Si O Si O Si O O O O O O Si O O Si Si O Si O O O O O O O O O Si O Si Si Si Si O O O O O O O O Si Si O O O O Si Si O O Si O O O O Si O O Hf O Hf O O O O O O O Hf Hf O Hf O O O O O O O O O O O Hf O Hf O O O Hf Hf O Hf O Hf O O O O Hf O O O O O Hf Hf Hf O Hf O Hf O O O O O Hf Hf O Hf Hf Hf O Hf O Hf O O Li Li Ba O O O Li O Li Li Ba Li", "tags": "1001101011100111000101100011100111001000000110010111100010001011001111101211211111111112221221112222222121112221222121212221111122212112222111221111111111111", "positions_angstrom": [[5.896, 9.366, 12.922], [8.084, 5.656, 6.526], [2.458, 1.23, 7.722], [1.795, 1.213, 13.587], [2.348, 3.083, 9.802], [4.621, 7.228, 5.431], [1.38, 0.84, 10.104], [8.967, 0.831, 7.11], [3.754, 8.055, 11.93], [4.032, 6.288, 9.893], [2.47, 1.809, 10.826], [7.81, 8.662, 6.727], [7.625, 8.585, 8.36], [8.831, 6.973, 10.649], [4.754, 7.129, 11.112], [6.565, 9.134, 9.479], [8.011, 5.58, 8.154], [2.859, 3.557, 5.693], [8.404, 7.239, 6.199], [10.146, 7.042, 11.675], [5.014, 1.647, 7.168], [10.005, 8.25, 12.755], [0.466, 0.241, 13.249], [6.356, 9.006, 6.095], [0.539, 3.223, 7.89], [4.599, 8.04, 7.894], [5.391, 2.104, 11.074], [7.536, 4.552, 12.236], [10.012, 5.608, 12.478], [5.016, 5.669, 5.845], [3.93, 6.607, 8.32], [5.881, 7.931, 10.25], [1.207, 7.377, 9.208], [1.959, 2.206, 12.272], [9.648, 1.973, 6.161], [4.716, 5.544, 7.423], [9.651, 2.916, 12.179], [10.43, 6.488, 8.878], [6.643, 5.344, 5.761], [5.637, 10.237, 8.684], [2.336, 6.854, 8.078], [2.965, 3.714, 7.304], [6.07, 1.26, 8.315], [5.107, 3.558, 11.664], [5.948, 4.625, 12.591], [10.417, 3.417, 6.372], [4.815, 8.59, 6.365], [9.86, 9.854, 12.47], [9.85, 0.458, 8.404], [7.281, 10.011, 10.629], [6.31, 1.346, 12.185], [1.61, 2.126, 14.874], [1.078, 7.2, 10.864], [3.967, 4.629, 5.098], [7.546, 1.38, 7.668], [0.984, 8.976, 8.97], [6.917, 10.302, 12.188], [3.644, 0.997, 6.58], [3.87, 9.921, 6.15], [9.304, 4.615, 6.141], [3.993, 1.291, 10.83], [1.226, 3.705, 5.389], [9.03, 5.901, 9.4], [9.075, 4.344, 11.872], [8.76, 9.914, 6.322], [3.258, 1.998, 5.333], [0.288, 10.288, 9.546], [8.392, 10.394, 12.912], [6.083, 2.215, 9.614], [9.228, 4.482, 10.196], [9.933, 9.974, 10.861], [2.073, 2.758, 8.256], [2.166, 8.308, 14.724], [3.588, 9.364, 21.072], [9.067, 4.068, 17.299], [8.793, 8.065, 19.238], [1.835, 8.249, 21.357], [4.52, 7.075, 14.686], [1.742, 0.378, 18.452], [4.416, 10.558, 18.205], [9.089, 0.349, 18.62], [0.455, 5.095, 17.762], [5.374, 2.557, 19.181], [3.491, 2.774, 17.065], [3.435, 1.609, 18.751], [3.731, 6.724, 18.773], [3.597, 7.976, 17.2], [10.586, 0.336, 22.46], [8.834, 4.434, 22.886], [5.333, 4.433, 22.894], [4.907, 9.843, 15.382], [8.837, 1.628, 22.835], [1.838, 9.688, 22.884], [5.327, 8.095, 19.209], [8.574, 5.675, 18.38], [3.112, 0.284, 13.558], [10.585, 9.364, 21.071], [8.834, 9.686, 22.886], [5.335, 6.877, 22.836], [3.587, 5.584, 22.462], [10.582, 1.587, 20.876], [3.588, 0.333, 22.463], [1.832, 6.878, 22.829], [1.798, 5.093, 15.133], [1.831, 1.629, 22.833], [10.701, 1.536, 18.791], [10.465, 6.82, 18.684], [10.58, 2.617, 17.076], [7.086, 0.334, 22.462], [3.588, 4.114, 21.071], [8.834, 2.998, 21.36], [6.925, 10.539, 17.443], [7.082, 4.115, 21.073], [3.587, 1.587, 20.88], [5.336, 9.685, 22.89], [1.774, 3.858, 16.694], [7.08, 6.838, 20.88], [7.068, 7.941, 17.081], [7.083, 9.366, 21.07], [3.043, 5.419, 17.395], [10.585, 6.836, 20.876], [8.834, 8.249, 21.36], [7.084, 5.583, 22.464], [4.009, 8.926, 13.775], [5.467, 5.599, 18.543], [8.714, 9.334, 17.332], [7.397, 2.833, 17.05], [5.349, 9.226, 17.17], [1.838, 4.436, 22.886], [3.587, 6.837, 20.879], [5.339, 1.628, 22.838], [8.873, 2.852, 19.23], [8.837, 6.875, 22.83], [2.885, 6.744, 15.645], [7.008, 6.815, 18.785], [10.586, 4.112, 21.071], [5.335, 8.247, 21.361], [1.837, 2.998, 21.359], [10.586, 5.584, 22.459], [1.832, 7.621, 19.227], [7.227, 1.658, 18.638], [9.388, 10.035, 15.704], [5.334, 2.997, 21.363], [7.084, 1.589, 20.878], [1.797, 2.882, 19.253], [1.914, 9.082, 17.927], [10.13, 2.692, 10.364], [9.187, 1.908, 14.711], [5.501, 6.09, 12.089], [10.518, 8.12, 17.209], [9.227, 4.459, 15.433], [4.946, 3.96, 17.909], [5.716, 4.334, 14.133], [0.409, 8.927, 15.402], [6.004, 6.018, 14.878], [4.806, 1.941, 15.004], [0.049, 5.184, 14.383]]}, "run_times": ["melt and quench of 2 cells with the learned potential PET-MAD, 64 runs (157 atoms): 1,957 to 4,808 s each on 4 vCPUs (AMD EPYC, Intel Xeon).", "r²SCAN relaxation, 126 runs (157 atoms): 85 to 944 s each on 16 vCPUs (AMD EPYC, Intel Xeon).", "HSE06 single point, 4 runs (157 atoms): 383 to 562 s each on 16 vCPUs (AMD EPYC)."]}